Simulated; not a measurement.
{"formula": "Mg6SeS5", "space_group": "C2/m", "property": "point defect", "of": {"defect": "Se vacancy"}, "method": {"name": "HSE06 supercell at one k-point, with the atoms held where r²SCAN left them after a search in PBEsol, and corrected for its size", "program": "VASP 6.6.1, with our DFT code for the band gap and the permittivities, and pydefect 0.10.1 for the correction", "known_error": "Seven anion vacancies' levels were 0.5 eV from measured ones on average."}, "notes": ["Charges from +2 to −2 were calculated, in a supercell of 48 atoms whose images lie 9.8 Å apart. There, at one mean-value k-point, away from Γ, VASP relaxed twelve defect structures with PBEsol, and then, with r²SCAN, the best at each charge that the defect held. A relaxation stops, often at its first step in the second functional, once it is predicted to gain under 4 meV more in the first or 8 meV in the second, and that gain is counted. One that runs out of steps may have up to 50 meV left. The size correction (after Kumagai and Oba) uses a static permittivity of 15.3.", "The remaining notes are on the crystal's structure and ground state.", "The gap in r²SCAN is typically 20 to 30% too narrow, by our tests."], "caution": "Some of these results are doubtful; see the notes after them.", "values": {"host_band_gap_eV": 3.54, "stable_charges": [2, 1, 0], "transition_levels": [{"charges": "+2/+1", "above_valence_band_eV": 2.17, "below_conduction_band_eV": 1.36}, {"charges": "+1/0", "above_valence_band_eV": 2.48, "below_conduction_band_eV": 1.06}]}, "structure": {"cell": {"a": 6.43, "b": 11.138, "c": 6.428, "beta": 109.47}, "sites": [["Mg", "4i", 0.2568, 0, 0.7463], ["Mg", "8j", 0.245, 0.3293, 0.7475], ["Se", "2a", 0, 0, 0], ["S", "2d", 0, 0.5, 0.5], ["S", "4g", 0, 0.3336, 0], ["S", "4h", 0, 0.1667, 0.5]], "relaxed_in": "r²SCAN", "starting_structure": "a calculated one from the Alexandria database"}, "ground_state": {"method": "r²SCAN", "program": "our DFT code", "energy_above_hull_meV_per_atom": 9, "magnetic_order": "none"}, "notes_on_the_results": {"notes": ["VASP then ran HSE06 on four of the defect's structures and on the perfect cell, with the atoms held. Those are the states that were stable in r²SCAN or might become so, and the hybrid hasn't tested any other charge. The valence-band top is the perfect cell's highest level, moved by r²SCAN's step from its k-point to the true top, and the gap of 3.5 eV is HSE06's by our DFT code.", "As the Fermi level rises through the gap, the defect's charge goes from +2 to +1, then 0. (+2/+1) lies 2.17 eV above the valence-band top and 1.36 eV below the conduction-band bottom. (+1/0) lies 2.48 eV above the valence-band top and 1.06 eV below the conduction-band bottom. No negative state was found to be stable in the gap (though the crossing (0/−1) lies only 0.36 eV inside the conduction band).", "Counting from the valence-band top, the study from r²SCAN's energies, in the same gap, has (+2/+1) at 2.22 eV; (+1/0) at 2.60 eV.", "At a charge of +2, its 6 nearest Mg (at first 2.68 Å away) move about 0.2 Å outwards. At a charge of +1, with one unpaired electron, its 6 nearest Mg (at first 2.68 Å away) move about 0.05 Å outwards. At a charge of 0, its 6 nearest Mg (at first 2.68 Å away) move about 0.15 Å inwards.", "HSE06 often makes so wide a gap too narrow, by a few tenths of an eV or, in the widest, by over 2 eV, so levels may lie further from one edge or both than is given, and one just inside the true gap may be missed."]}, "run_times": {"this_property": ["Our DFT code, r²SCAN single point (12 atoms, 36 k-points): 8 s on 4 vCPUs (AMD EPYC).", "Our DFT code, HSE06 single point with band energies (12 atoms, 3×3×3 k-mesh, bands at 3 k-points): 40 s on 16 vCPUs (AMD EPYC).", "Our DFT code, r²SCAN single point with band energies (12 atoms, 100 k-points, bands at 4 k-points): 9 s on 4 vCPUs (AMD EPYC).", "Our DFT code, r²SCAN DFPT Γ-point phonons, permittivity and Born charges with their ground state (12 atoms, 36 k-points, further k-points of its own for the field's response): 37 s on 16 vCPUs (AMD EPYC).", "pydefect, finite-size charge corrections, 16 runs: 2 to 3 s each on 4 vCPUs, summing to 33 s.", "Its runs, timed or not, include those on the perfect crystal, and the semilocal search for the defect's structures."]}}